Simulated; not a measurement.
{"formula": "FrCuUS3", "space_group": "Cmcm", "property": "band gap", "method": {"name": "HSE06, without phonons or spin–orbit coupling", "program": "dft", "known_error": "We have no test on such magnets, and in our tests on four magnetic dioxides of actinides HSE06 missed the measured gap by 0.3 eV on average."}, "notes": ["Whether the gap is direct is judged in the zone of the magnetic cell, which is twice as large as the crystal's primitive cell and folds its bands.", "HSE06 with spin–orbit coupling isn't set up here for magnets.", "Spin–orbit coupling, which is left out, splits a partly filled f shell, and may change this gap markedly.", "The remaining notes are on the crystal's structure and ground state.", "Nearly all the compounds of Fr from which the hull is built are copies of like elements' compounds, so a missing competing phase is likelier than usual.", "A partly filled 5f shell has several states in r²SCAN, and a calculation can end in one that is up to 0.1 eV per atom above the lowest, with another gap and another ranking of the magnetic orders.", "The ground state's moments on uranium are the spins alone, without the orbital moments that spin–orbit coupling brings. The real moments on uranium, and their order, may be quite different, or they may vanish.", "r²SCAN puts the filled 5f levels of uranium too high and the empty ones too low, which can close a gap.", "r²SCAN+rVV10 can give a metal moments that are too large, or that the real one lacks, and can choose the wrong order."], "caution": "Some of these results are doubtful; see the notes after them.", "structure": {"cell": {"a": 4.032, "b": 15.421, "c": 10.34}, "sites": [["Fr", "4c", 0, 0.2597, 0.25], ["Cu", "4c", 0, 0.5355, 0.25], ["U", "4a", 0, 0, 0], ["S", "4c", 0, 0.9503, 0.25], ["S", "8f", 0, 0.3885, 0.5592]], "relaxed_in": "r²SCAN+rVV10", "starting_structure": "a guess, made by putting other elements into another crystal's structure, with its cell estimated from like compounds, by learned potentials and a fit to DFT's volumes"}, "values": {"band_gap_eV": 2.18, "gap_type": "indirect", "least_direct_gap_eV": 2.3, "band_gap_with_spin_orbit_eV": null}, "ground_state": {"method": "r²SCAN+rVV10", "program": "dft", "energy_above_hull_meV_per_atom": 0, "band_gap_eV": 0.0, "band_gap_with_spin_orbit_eV": 0.0, "magnetic_order": "antiferromagnetic"}, "notes_on_the_results": {"notes": ["HSE06's state is the lower of two that were found with the d or f orbitals filled differently, by 1 meV per atom.", "The structure was relaxed as a metal's, since r²SCAN+rVV10 leaves it no gap."]}, "run_times": {"this_property": ["HSE06 single point with band energies, 2 runs (24 atoms, 12 k-points, bands at 1 k-point, spin-polarised): 13 to 36 min each on 32 vCPUs (Intel Xeon).", "PBEsol+U single point, 2 runs (24 atoms, 12 k-points, spin-polarised): 2.6 to 7.8 min each on 4 vCPUs (Intel Xeon).", "PBEsol+U search for the lowest filling of the orbitals (24 atoms, 12 k-points, spin-polarised, light settings): 6.0 min on 16 vCPUs (AMD EPYC).", "Together these used 28 vCPU-hours."]}}